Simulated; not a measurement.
{"formula": "Bi2Ti2O7", "space_group": "C2/m", "property": "point defect", "of": {"defect": "Nb on Ti's site"}, "method": {"name": "HSE06 supercell at one k-point, with the atoms held where r²SCAN left them after a search in PBEsol, and corrected for its size", "program": "VASP 6.6.1, with our DFT code for the band gap and the permittivities, and pydefect 0.10.1 for the correction", "known_error": "Twenty donors' levels were 0.13 eV from measured ones on average, but the eight deeper than 0.1 eV were 0.3 off and the worst 1.2."}, "notes": ["Charges from +1 to −3 were calculated, in a supercell of 66 atoms whose images lie 9.7 Å apart. There, at one mean-value k-point, away from Γ, VASP relaxed 20 defect structures with PBEsol, and then, with r²SCAN, the best at each charge that the defect held. A relaxation stops, often at its first step in the second functional, once it is predicted to gain under 4 meV more in the first or 8 meV in the second, and that gain is counted. One that runs out of steps may have up to 50 meV left. The size correction (after Kumagai and Oba) uses a static permittivity of 14 to 42 by axis.", "Only the nearest neighbours are listed, so longer bonds may be left out.", "The remaining notes are on the crystal's structure and ground state.", "With spin–orbit coupling a gap in r²SCAN is usually too narrow, so it needn't be nearer the real one than the gap without."], "values": {"host_band_gap_eV": 3.86, "stable_charges": [1, 0, -1, -2, -3], "transition_levels": [{"charges": "+1/0", "above_valence_band_eV": 3.44, "below_conduction_band_eV": 0.41}, {"charges": "0/-1", "above_valence_band_eV": 3.47, "below_conduction_band_eV": 0.38}, {"charges": "-1/-2", "above_valence_band_eV": 3.56, "below_conduction_band_eV": 0.29}, {"charges": "-2/-3", "above_valence_band_eV": 3.76, "below_conduction_band_eV": 0.1}]}, "structure": {"cell": {"a": 7.598, "b": 8.203, "c": 5.18, "beta": 96.2}, "sites": [["Bi", "4g", 0, 0.2845, 0], ["Ti", "4i", 0.2391, 0, 0.4594], ["O", "2c", 0, 0, 0.5], ["O", "4i", 0.3922, 0, 0.7719], ["O", "8j", 0.2254, 0.3279, 0.7408]], "relaxed_in": "r²SCAN", "starting_structure": "a calculated one from the Alexandria database"}, "ground_state": {"method": "r²SCAN", "program": "our DFT code", "energy_above_hull_meV_per_atom": 47, "magnetic_order": "none"}, "notes_on_the_results": {"notes": ["VASP then ran HSE06 on six of the defect's structures and on the perfect cell, with the atoms held. Those are the states that were stable in r²SCAN or might become so, with any other spin that lay lowest in PBEsol but that neither of the two could hold, and the hybrid hasn't tested any other charge. The valence-band top is the perfect cell's highest level, moved by r²SCAN's step from its k-point to the true top, and the gap of 3.9 eV is HSE06's by our DFT code. These values leave out spin–orbit coupling, which narrows the ground state's gap by 0.32 eV.", "As the Fermi level rises through the gap, the defect's charge goes from +1 to 0, then −1, then −2, then −3. (+1/0) lies 3.44 eV above the valence-band top and 0.41 eV below the conduction-band bottom. (0/−1) lies 3.47 eV above the valence-band top and 0.38 eV below the conduction-band bottom. (−1/−2) lies 3.56 eV above the valence-band top and 0.29 eV below the conduction-band bottom. (−2/−3) lies 3.76 eV above the valence-band top and 0.10 eV below the conduction-band bottom.", "Counting from the valence-band top, the study from r²SCAN's energies, in the same gap, has (+1/0) at 3.21 eV; (0/−1) at 3.40 eV; (−1/−2) at 3.46 eV; (−2/−3) at 3.61 eV. That study's energy at a charge of 0 isn't plain r²SCAN's, whose self-interaction tends to spread a carrier. The trapped electron's energy is taken from its orbital, as calculated in the same structure without that carrier.", "At a charge of +1, it has 4 O at 1.86 to 1.91 Å, where Ti had 4 O at 1.79 to 1.89 Å. At a charge of 0, with one unpaired electron and 77% of the atoms' spin on one Nb, it has 4 O at 1.89 to 1.97 Å, where Ti had 4 O at 1.79 to 1.89 Å. At a charge of −1, it has 4 O at 1.85 to 2.01 Å, where Ti had 4 O at 1.79 to 1.89 Å, and lies 0.3 Å off the site, and one O atom has moved 0.8 Å off its site. At a charge of −2, with one unpaired electron and 79% of the atoms' spin on one Nb, it has 4 O at 1.95 to 2.04 Å, where Ti had 4 O at 1.79 to 1.89 Å, and lies 0.4 Å off the site, and one O atom has moved 1.0 Å off its site. At a charge of −3, it has 4 O at 1.85 to 2.00 Å, where Ti had 4 O at 1.79 to 1.89 Å, and lies 0.4 Å off the site, and one O atom has moved 0.8 Å off its site.", "With self-interaction taken out, the study in r²SCAN traps an electron 0.65 eV from the conduction-band bottom, at a charge of 0. Methods can differ by half an eV or more on such a carrier, even on one structure.", "Where Nb has a partly filled d or f shell, its levels are less sure, since its structures and spins come from semilocal functionals, and a hybrid too can misplace such a shell. That near the conduction-band bottom, and at so high a charge, (−1/−2) and (−2/−3) may not lie in the gap at all, given the error of the correction for the cell's size.", "The charges 0, −1 and −2 are stable by 0.10 eV at most, which is within this method's error, so they may not all be stable. In the study in r²SCAN, the last electron at a charge of −1, −2 and −3 is bound hardly more deeply, if at all, than one that traps itself in the perfect crystal, which gains 0.31 eV with its self-interaction avoided. So it may belong or pass to the host, and those charges may not be stable. In such a compound of Bi and Ti, HSE06's gap may be too wide as well as too narrow, and the levels' depths err with it.", "The remaining notes are on the crystal's structure and ground state.", "Another structure of this formula, one from the Materials Project in space group Pna2_1, lies 29 meV per atom below the crystal.", "Without spin–orbit coupling, a wide gap in r²SCAN of an oxide of Bi is typically within about 10% of the measured edge of absorption."]}, "run_times": {"this_property": ["Our DFT code, r²SCAN single point (11 atoms, 54 k-points): 7 s on 4 vCPUs (AMD EPYC).", "Our DFT code, HSE06 single point with band energies (11 atoms, 36 k-points, bands at 4 k-points): 45 s on 16 vCPUs (AMD EPYC).", "Our DFT code, r²SCAN single point with band energies (11 atoms, 128 k-points, bands at 4 k-points): 8 s on 4 vCPUs (AMD EPYC).", "Our DFT code, r²SCAN DFPT Γ-point phonons, permittivity and Born charges with their ground state (11 atoms, 54 k-points, further k-points of its own for the field's response): 20 s on 16 vCPUs (AMD EPYC).", "pydefect, finite-size charge corrections, 38 runs: 2 to 5 s each on 4 vCPUs (AMD EPYC), summing to 1.7 min.", "Its runs, timed or not, include those on the perfect crystal, and the semilocal search for the defect's structures."]}}